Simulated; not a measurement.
{"material": "amorphous SiO₂/largely crystalline HfO₂ with an oxide layer of 50% Nb and 50% Tl", "family": "dipole layers between amorphous silica and largely crystalline hafnia", "design": {"dopant": "Nb", "codopant": "Tl", "share": 50}, "added_cations_1e14_per_cm2": {"Nb": 3.63, "Tl": 3.63}, "method": "Learned potentials made this structure. NEP89 quenched the two films, and PET-MAD relaxed them, and then, with every mass set to 25 u, melted the middle of the stack at 5000 K, held it at 3200 K for 4.5 ps, cooled it to 1400 K in 9 ps and then to 100 K, and relaxed it. r²SCAN at 500 eV (PAW, Γ point, dipole correction) then relaxed it for up to 12 steps, towards 0.12 eV/Å. Atoms tagged 0 stayed where the potentials put them, and those tagged 2 moved as one body. The undoped stacks' and crystalline oxides' values were calculated beforehand in the DFT code, with the same PAW files. A threshold shift is the vacuum step of a blank, which is the same stack with a layer of HfO₂, less this stack's.", "check_against_measurements": "This method missed its check: for six elements, differences between mean shifts were 0.32 V off, where 0.25 was allowed and predicting no change gives 0.44. That supports a large change's direction, and not its size. The other quantities are unchecked. No measured shift was compared for Nb. No measured shift was compared for Tl.", "limits": "There is no silicon channel, gate metal or fixed charge, and the layer was put at the interface by hand. The potentials have no explicit long-range electrostatics. PET-MAD's energies favour large dipoles more than r²SCAN's do, so it probably exaggerates differences between layers. The slab's free faces can set its gap. The melt's height is fixed by an assumed volume for each oxide, which the added thickness mostly repeats.", "note": "This is one small glass. Its step scatters from glass to glass by 0.6 to 1.2 V, depending on the layer, so only the mean of many is a prediction. A state's shares are as the DFT code divides it among the atoms, and another division would give other shares.", "zero_of_the_shifts": "The blank only adds HfO₂ to HfO₂, which should shift nothing, yet its vacuum step lies 0.26 ± 0.05 V from that of the stack with no layer, for an unknown cause. So the zero of these shifts is unsure by about that much, and those from the blank were mostly more negative than the measured ones.", "threshold_shift_of_all_cells_V": {"mean": -0.577, "standard_error": 0.077, "cells": 125, "mean_from_the_stack_with_no_layer": -0.313}, "r2SCAN": {"vacuum_step_hafnia_less_silica_eV": -1.315, "slab_gap_eV": 3.266, "highest_filled_state_shares": {"Si": 0.01, "O": 0.62, "Hf": 0.02, "Nb": 0.02, "Tl": 0.32}, "lowest_empty_state_shares": {"Si": 0.0, "O": 0.31, "Hf": 0.04, "Nb": 0.64, "Tl": 0.0}, "threshold_shift_V": -0.229, "largest_force_left_eV_per_angstrom": 0.114, "dopants": {"Nb": {"effective_coordination_number": 5.16, "oxygen_bond_angstrom": 1.941, "share_of_its_oxygens_on_Si": 0.11, "share_of_its_oxygens_on_Hf": 0.79}, "Tl": {"effective_coordination_number": 3.17, "oxygen_bond_angstrom": 2.614, "share_of_its_oxygens_on_Si": 0.36, "share_of_its_oxygens_on_Hf": 0.64}}, "Si_O_Si_bridges": 44, "oxygens_on_one_Si": 8, "O_O_bonds": 0}, "structure_from_the_learned_potentials": {"cell_angstrom": [10.5, 10.5, 29.0], "elements": "Si O Si Si Si O O O O Si O O Si O O O O O Si O O Si O O Si Si O Si O Si O O O O Si O O Si O Si O O O Si Si O Si Si Si O Si O O O Si O O O O O O O O Si O O O O O Si O O Hf O Hf O O O O O O Hf O O O Hf Hf O Hf O O Hf Hf Hf O O Hf O Hf O O Hf Hf Hf O Hf O O O Hf O O Hf Hf Hf O O O O O O Hf O O Hf O O O O O O O O O O Hf O O Hf Hf O O O O O O O O O Nb O O Tl Nb O O Nb Tl O Tl O O Tl Nb", "tags": "00001001110001000001110011011001110110111000011011000011100110111100100022121212221221212222211121112112212222112212212112211122222111111211111111111111111111111111", "positions_angstrom": [[8.664, 9.329, 5.996], [10.185, 8.838, 5.936], [7.684, 6.596, 5.85], [7.259, 2.282, 8.275], [7.99, 8.848, 11.343], [2.057, 10.131, 5.918], [5.978, 1.662, 7.482], [2.65, 5.663, 11.111], [5.836, 6.894, 18.471], [2.777, 2.365, 8.849], [9.453, 3.037, 5.003], [3.985, 9.291, 7.393], [4.941, 5.082, 6.023], [10.205, 10.409, 9.167], [10.035, 4.465, 7.252], [1.264, 8.725, 7.981], [8.048, 9.364, 7.517], [1.68, 3.224, 8.049], [7.469, 8.053, 8.316], [4.515, 7.439, 11.674], [3.569, 7.325, 9.248], [5.025, 9.017, 11.511], [6.226, 5.941, 5.506], [8.746, 0.332, 5.386], [5.248, 4.346, 8.937], [3.942, 6.415, 10.537], [8.416, 2.32, 7.16], [9.197, 0.772, 10.098], [4.146, 3.181, 9.088], [5.539, 1.998, 5.936], [4.389, 0.881, 5.666], [0.22, 6.079, 12.079], [0.117, 7.991, 10.279], [7.832, 1.334, 9.439], [3.386, 0.126, 6.707], [2.191, 2.019, 10.302], [0.516, 4.98, 9.682], [2.026, 5.938, 5.87], [8.705, 10.296, 11.289], [0.652, 6.981, 16.638], [6.74, 3.699, 8.883], [6.88, 1.986, 5.013], [7.811, 8.13, 5.248], [4.512, 8.522, 8.694], [0.859, 4.606, 8.166], [10.022, 2.041, 10.668], [0.977, 2.216, 11.353], [1.22, 8.806, 6.36], [1.122, 5.132, 11.169], [5.106, 5.345, 10.204], [9.922, 4.499, 5.623], [8.8, 5.603, 5.227], [1.813, 5.718, 7.471], [5.887, 7.891, 8.175], [10.45, 7.655, 11.873], [1.092, 3.72, 11.928], [6.547, 9.034, 12.031], [4.932, 5.23, 7.626], [3.539, 5.602, 5.404], [1.953, 9.747, 10.488], [9.516, 1.894, 17.96], [0.9, 5.006, 5.106], [4.893, 9.471, 9.964], [0.824, 9.232, 9.466], [7.829, 8.173, 9.874], [8.899, 7.905, 12.272], [4.967, 3.49, 5.712], [1.839, 7.519, 5.617], [0.956, 8.468, 12.815], [8.409, 1.913, 5.589], [7.998, 6.759, 7.464], [3.024, 1.074, 7.95], [6.238, 5.222, 22.471], [7.35, 3.472, 22.181], [4.506, 0.017, 19.837], [10.071, 10.469, 21.983], [6.991, 6.76, 14.357], [7.681, 1.723, 23.995], [8.342, 6.863, 18.369], [4.872, 1.719, 23.947], [10.07, 3.465, 21.979], [3.574, 10.469, 23.57], [3.022, 6.992, 18.439], [2.102, 10.468, 22.178], [7.352, 10.474, 22.182], [2.005, 8.744, 18.726], [0.987, 1.719, 22.46], [0.645, 3.615, 18.65], [0.988, 8.719, 22.463], [2.43, 8.72, 23.993], [2.429, 1.722, 23.986], [8.826, 3.469, 23.568], [0.988, 5.218, 22.461], [1.857, 1.816, 18.544], [0.622, 10.273, 18.232], [9.812, 7.031, 15.749], [6.239, 8.723, 22.47], [6.005, 5.205, 20.366], [9.637, 3.231, 19.89], [3.443, 5.176, 20.135], [4.822, 10.472, 21.987], [4.468, 6.973, 19.92], [1.977, 5.17, 18.633], [8.826, 10.471, 23.57], [7.683, 5.22, 23.997], [1.145, 10.352, 15.993], [10.124, 1.72, 23.94], [4.873, 5.22, 23.946], [2.1, 6.969, 22.179], [6.236, 1.722, 22.47], [1.499, 5.624, 16.599], [7.265, 5.291, 16.697], [3.575, 6.968, 23.571], [3.572, 3.469, 23.57], [9.836, 10.389, 19.838], [10.069, 6.968, 21.979], [4.872, 8.719, 23.943], [5.953, 8.734, 20.337], [2.429, 5.219, 23.992], [3.098, 10.43, 18.235], [5.914, 1.763, 20.186], [8.828, 6.969, 23.571], [7.682, 8.725, 23.997], [0.642, 1.6, 20.265], [4.509, 3.466, 19.819], [0.374, 7.084, 18.299], [4.821, 6.97, 21.986], [10.124, 5.217, 23.936], [4.821, 3.469, 21.988], [2.101, 3.471, 22.175], [10.124, 8.714, 23.939], [8.581, 1.502, 20.284], [0.715, 8.686, 20.325], [9.829, 0.288, 15.356], [3.38, 1.734, 20.009], [7.144, 8.608, 18.691], [7.914, 3.482, 18.786], [7.35, 6.973, 22.187], [7.303, 1.459, 18.64], [2.145, 10.02, 12.553], [8.348, 10.215, 18.421], [8.731, 8.527, 20.173], [7.084, 8.444, 16.569], [7.216, 1.77, 16.509], [2.399, 10.174, 14.554], [3.445, 8.775, 20.176], [4.15, 9.882, 12.509], [5.627, 3.959, 18.211], [1.179, 1.237, 12.589], [7.098, 5.225, 18.737], [1.52, 8.36, 16.538], [3.08, 3.485, 18.237], [5.507, 3.738, 15.814], [9.749, 6.887, 19.919], [0.772, 5.582, 20.319], [5.858, 10.403, 18.321], [9.109, 1.858, 16.152], [1.592, 3.675, 14.823], [9.578, 3.318, 15.277], [4.52, 7.286, 14.392], [8.74, 5.254, 20.134], [1.566, 1.691, 16.548], [5.31, 10.414, 15.789], [7.866, 6.897, 15.883]]}, "structure_after_r2SCAN": {"cell_angstrom": [10.5, 10.5, 29.0], "elements": "Si O Si Si Si O O O O Si O O Si O O O O O Si O O Si O O Si Si O Si O Si O O O O Si O O Si O Si O O O Si Si O Si Si Si O Si O O O Si O O O O O O O O Si O O O O O Si O O Hf O Hf O O O O O O Hf O O O Hf Hf O Hf O O Hf Hf Hf O O Hf O Hf O O Hf Hf Hf O Hf O O O Hf O O Hf Hf Hf O O O O O O Hf O O Hf O O O O O O O O O O Hf O O Hf Hf O O O O O O O O O Nb O O Tl Nb O O Nb Tl O Tl O O Tl Nb", "tags": "00001001110001000001110011011001110110111000011011000011100110111100100022121212221221212222211121112112212222112212212112211122222111111211111111111111111111111111", "positions_angstrom": [[8.664, 9.329, 5.996], [10.185, 8.838, 5.936], [7.684, 6.596, 5.85], [7.259, 2.282, 8.275], [7.939, 8.856, 11.35], [2.057, 10.131, 5.918], [5.978, 1.662, 7.482], [2.613, 5.69, 11.123], [5.276, 6.48, 18.551], [2.774, 2.361, 8.848], [9.453, 3.037, 5.003], [3.985, 9.291, 7.393], [4.941, 5.082, 6.023], [10.177, 10.379, 9.173], [10.035, 4.465, 7.252], [1.264, 8.725, 7.981], [8.048, 9.364, 7.517], [1.68, 3.224, 8.049], [7.469, 8.053, 8.316], [4.478, 7.426, 11.678], [3.558, 7.32, 9.228], [4.967, 9.011, 11.547], [6.226, 5.941, 5.506], [8.746, 0.332, 5.386], [5.239, 4.343, 8.936], [3.912, 6.419, 10.522], [8.416, 2.32, 7.16], [9.189, 0.759, 10.108], [4.14, 3.178, 9.089], [5.539, 1.998, 5.936], [4.389, 0.881, 5.666], [0.137, 6.012, 12.058], [0.068, 7.939, 10.252], [7.833, 1.339, 9.442], [3.386, 0.126, 6.707], [2.195, 1.984, 10.294], [0.512, 4.954, 9.684], [2.026, 5.938, 5.87], [8.685, 10.291, 11.305], [0.113, 6.59, 16.714], [6.733, 3.698, 8.882], [6.88, 1.986, 5.013], [7.811, 8.13, 5.248], [4.512, 8.522, 8.694], [0.859, 4.606, 8.166], [10.032, 2.017, 10.677], [0.994, 2.183, 11.354], [1.22, 8.806, 6.36], [1.1, 5.101, 11.174], [5.073, 5.338, 10.208], [9.922, 4.499, 5.623], [8.8, 5.603, 5.227], [1.813, 5.718, 7.471], [5.887, 7.891, 8.175], [10.372, 7.59, 11.842], [1.129, 3.688, 11.93], [6.498, 9.062, 12.035], [4.932, 5.23, 7.626], [3.539, 5.602, 5.404], [1.888, 9.701, 10.534], [9.054, 1.432, 18.181], [0.9, 5.006, 5.106], [4.847, 9.455, 9.988], [0.79, 9.197, 9.473], [7.798, 8.192, 9.875], [8.829, 7.868, 12.252], [4.967, 3.49, 5.712], [1.839, 7.519, 5.617], [0.886, 8.378, 12.791], [8.409, 1.913, 5.589], [7.998, 6.759, 7.464], [3.024, 1.074, 7.95], [5.647, 4.816, 22.545], [6.759, 3.066, 22.255], [3.945, -0.382, 19.878], [9.48, 10.063, 22.057], [6.538, 6.37, 14.361], [7.089, 1.317, 24.069], [7.789, 6.436, 18.432], [4.28, 1.313, 24.021], [9.479, 3.059, 22.053], [2.983, 10.063, 23.644], [2.454, 6.591, 18.538], [1.511, 10.062, 22.252], [6.76, 10.068, 22.255], [1.438, 8.345, 18.816], [0.395, 1.313, 22.534], [0.099, 3.226, 18.779], [0.397, 8.313, 22.536], [1.839, 8.314, 24.066], [1.838, 1.316, 24.06], [8.235, 3.063, 23.642], [0.397, 4.812, 22.535], [1.247, 1.419, 18.652], [0.094, 9.872, 18.338], [9.28, 6.608, 15.816], [5.648, 8.317, 22.543], [5.446, 4.783, 20.427], [9.06, 2.829, 19.974], [2.897, 4.763, 20.207], [4.231, 10.066, 22.061], [3.901, 6.579, 19.993], [1.437, 4.756, 18.721], [8.234, 10.065, 23.644], [7.091, 4.814, 24.071], [0.824, 9.955, 16.052], [9.533, 1.314, 24.013], [4.281, 4.814, 24.019], [1.509, 6.563, 22.253], [5.645, 1.316, 22.544], [0.942, 5.218, 16.709], [6.662, 4.904, 16.747], [2.983, 6.562, 23.645], [2.981, 3.063, 23.644], [9.263, 10.012, 19.902], [9.478, 6.562, 22.053], [4.281, 8.313, 24.016], [5.371, 8.326, 20.395], [1.838, 4.813, 24.065], [2.542, 10.019, 18.231], [5.337, 1.355, 20.253], [8.237, 6.563, 23.644], [7.091, 8.319, 24.07], [0.068, 1.202, 20.377], [3.944, 3.032, 19.881], [-0.199, 6.753, 18.357], [4.23, 6.564, 22.06], [9.533, 4.811, 24.01], [4.23, 3.063, 22.061], [1.51, 3.065, 22.248], [9.533, 8.308, 24.012], [7.979, 1.112, 20.377], [0.127, 8.274, 20.406], [9.5, -0.18, 15.417], [2.791, 1.304, 20.081], [6.579, 8.211, 18.754], [7.423, 3.097, 18.778], [6.759, 6.567, 22.26], [6.764, 1.072, 18.69], [2.067, 9.947, 12.609], [7.793, 9.809, 18.488], [8.14, 8.12, 20.242], [6.546, 8.008, 16.636], [6.901, 1.321, 16.565], [2.133, 9.992, 14.643], [2.868, 8.396, 20.25], [4.065, 9.856, 12.545], [5.102, 3.465, 18.287], [1.179, 1.203, 12.596], [6.54, 4.808, 18.812], [1.009, 7.951, 16.575], [2.52, 3.063, 18.309], [5.148, 3.15, 15.86], [9.175, 6.497, 19.982], [0.198, 5.209, 20.381], [5.315, 10.007, 18.374], [8.825, 1.383, 16.304], [1.121, 3.298, 14.931], [9.172, 2.873, 15.432], [4.106, 6.551, 14.196], [8.146, 4.86, 20.226], [0.863, 1.343, 16.653], [4.998, 9.952, 15.711], [7.337, 6.477, 15.938]]}, "run_times": ["melt and quench of 2 cells with the learned potential PET-MAD, 64 runs (164 atoms): 2,164 to 11,485 s each on 4 vCPUs (AMD EPYC, Intel Xeon).", "r²SCAN relaxation, 126 runs (164 atoms): 118 to 1,470 s each on 16 vCPUs (AMD EPYC, Intel Xeon).", "HSE06 single point, 4 runs (164 atoms): 446 to 1,003 s each on 16 vCPUs (AMD EPYC, Intel Xeon)."]}